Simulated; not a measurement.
{"title": "On GaF₃(01-12) with one added GaF₃ unit, one Ga atom takes 1 C₂H₅ in exchange for the surface's halide", "sort": "ligand exchange", "process": "A model of a step in thermal atomic layer etching. Materials and reagents are varied systematically, so this pair needn't be a known or workable etch.", "surface": "GaF₃(01-12) with one added GaF₃ unit. The reacting atom is the added Ga. It starts with 6 F as neighbours, of which 1 F is terminal.", "notation": "Each energy is that of its equation's right side less the left, so it's negative where energy is released. What isn't in square brackets is a gas.", "series": [{"series": "On fluorides and fluorinated surfaces, a metal atom takes 1 C₂H₅ in exchange for the surface's halide", "what_changes": "the surface", "here": "GaF₃(01-12) with one added GaF₃ unit"}, {"series": "On surfaces of GaF₃, a metal atom takes 1 C₂H₅ in exchange for the surface's halide", "what_changes": "the face or the site", "here": "GaF₃(01-12) with one added GaF₃ unit"}, {"series": "On GaF₃(01-12) with one added GaF₃ unit, one Ga atom takes 1 of an anionic ligand in exchange for the surface's halide", "what_changes": "the ligand", "here": "C₂H₅"}, {"series": "On GaF₃(01-12) with one added GaF₃ unit, one Ga atom takes one C₂H₅ after another", "what_changes": "their number", "here": 1}], "method": {"slab": "The slab was cut from the crystal, at r²SCAN+rVV10's lattice, as a stoichiometric and nonpolar one whose ending the learned potential PET-MAD chose. Both its sides were relaxed in r²SCAN+rVV10 before its lowest atoms were held. One formula unit was then put on top, in the lowest place that the potential found, as a model of a rough surface. For this record DFT relaxed all but the 56 held atoms of the slab's 196 (Ga₄₉F₁₄₇), in a periodic cell of 14.21 by 14.21 Å at 86° (2.01 nm²) that is 32.5 Å high.", "dft": "Plane-wave PAW DFT in our DFT code, with a cutoff of 570 eV (around which the plane waves fade out), the Γ point alone, Gaussian smearing of 0.02 eV and a dipole correction. Each gas is one molecule in a box, at the same cutoff. Structures were converged on r²SCAN+rVV10's own forces, to 0.03 eV/Å unless a doubt says otherwise, by our optimiser, in which a learned potential only chooses the next point. Each energy is then a single point with a search for lower electronic states, magnetic ones included. The values in HSE06-D3(BJ), rev-vdW-DF2, RPBE and ωB97M-V are such single points on r²SCAN+rVV10's structures, and not those methods' own minima or saddles. RPBE has no dispersion term, so can put a state that dispersion binds, as it does a large adsorbed molecule, far too high.", "search": "Each changed surface was searched with the potential PET-MAD-S 1.6, learned from r²SCAN without spin, with D3(BJ) added, in 144 to 480 relaxations from random starts, short hot dynamics, ligands placed anew and hops of anions. Only forms in which every ligand is whole and bonded to the reacting atom, and no other metal atom has moved by over 1.6 Å, were counted. Those counts include a deeper search, from new starts and with more moves of anions, for the surface without its Ga atom and 3 F. The vacancy was also searched without the limit on moves, which gained 0.1 eV at most. Molecules' shapes and spins were searched with the learned potential OrbMol-v2. DFT relaxed the lowest one or few of each, and its own lowest is given. A lower form may exist.", "crystal": "The bulk crystal is GaF₃ in the space group R-3c, relaxed in r²SCAN+rVV10, with a 5×5×5 mesh of k-points."}, "known_errors": ["This sort missed our check against the temperatures at which chlorosilanes and TiCl₄ begin to etch fluoride powders, which tests only an order. Over 17 cases, the energy of an atom's whole removal from one flat face in r²SCAN+rVV10 put 28 of 38 like pairs (74%) in the measured order, where the mark was 75% and chance gives 50%. Those cases rest on seven slabs, and no other ligand or sort of surface was tested.", "A search with twice the effort and another seed led DFT to a form of one of the changed surfaces over 0.1 eV lower in 11 of 46 repeated cases (by up to 1.33 eV). Those repeats were made without any deeper search. On halides, slabs with 1.5 to 2.1 times the atoms changed 12 cases' energies by 0.076 eV on average (2.1% of their mean size), and by at most 0.22. VASP, on the same structures and where it found the same total moments, changed 26 cases' energies by 0.035 eV on average (1.3% of their mean size), and by at most 0.18. A finer k-mesh changed 24 cases' energies by 0.007 eV on average (0.2% of their mean size), and by at most 0.08.", "With two or more ligands on the atom, one search alone can miss a far lower form. ", "Molecules and crystals passed our check of the changes between like cases, against measured or tabulated enthalpies, which include the vibrations that these energies lack. r²SCAN+rVV10's mean errors, with their shares of the enthalpies' mean size, were 0.17 eV (5%) for 19 sublimations of halides, 0.10 eV (9%) for 13 gaseous dimers and adducts, 0.31 eV (33%) for 9 gas reactions that each exchange two to four F for Cl (half of it from InF₃ alone) and 0.33 eV (35%) for 4 reactions that form gaseous acetylacetonates. In the first two groups its values mostly lie above the enthalpies. On r²SCAN+rVV10's structures the four shares were 4, 8, 50 and 52% in HSE06-D3(BJ); 11, 10, 39 and 46% in rev-vdW-DF2; 43, 42, 41 and 53% in RPBE; 4, 5, 35 and 24% in ωB97M-V.", "Energies are electronic ones, extrapolated to no smearing, with no zero-point, thermal or entropy terms and no spin–orbit coupling. They hold for this slab and coverage, and the slab's size wasn't varied for this case.", "These are differences between minima. No barrier was calculated, nor any decomposition of the ligands, and each gas is the one written molecule, though some would condense or form larger ones."], "values": [{"quantity": "energy to take up the last ligand from its acid", "definition": "[the starting surface] + C₂H₆ → [the surface with 1 C₂H₅ on its Ga atom and 1 F fewer] + HF", "eV": {"r²SCAN+rVV10": 0.54, "HSE06-D3(BJ)": 0.42, "rev-vdW-DF2": 0.32, "RPBE": 0.45, "ωB97M-V": 0.46}, "agreement": "The 4 methods with dispersion agree on the sign, and span 0.22 eV, or 41% of r²SCAN+rVV10's value. RPBE, without dispersion, has the same sign as r²SCAN+rVV10."}, {"quantity": "energy for the atom to leave with its ligands", "definition": "[the surface with 1 C₂H₅ on its Ga atom and 1 F fewer] → [the surface without its Ga atom and 3 F] + GaF₂(C₂H₅)", "eV": {"r²SCAN+rVV10": 3.05, "HSE06-D3(BJ)": 2.56, "rev-vdW-DF2": 2.33, "RPBE": 1.04, "ωB97M-V": 2.88}, "agreement": "The 4 methods with dispersion agree on the sign, and span 0.72 eV, or 24% of r²SCAN+rVV10's value. RPBE, without dispersion, has the same sign as r²SCAN+rVV10."}, {"quantity": "energy for the atom to leave as its plain halide", "definition": "[the starting surface] → [the surface without its Ga atom and 3 F] + GaF₃", "eV": {"r²SCAN+rVV10": 3.0, "HSE06-D3(BJ)": 2.49, "rev-vdW-DF2": 2.16, "RPBE": 0.95, "ωB97M-V": 2.8}, "agreement": "The 4 methods with dispersion agree on the sign, and span 0.84 eV, or 28% of r²SCAN+rVV10's value. RPBE, without dispersion, has the same sign as r²SCAN+rVV10."}, {"quantity": "energy of the whole removal from this site", "definition": "[the starting surface] + C₂H₆ → [the surface without its Ga atom and 3 F] + GaF₂(C₂H₅) + HF", "eV": {"r²SCAN+rVV10": 3.59, "HSE06-D3(BJ)": 2.99, "rev-vdW-DF2": 2.65, "RPBE": 1.5, "ωB97M-V": 3.33}, "agreement": "The 4 methods with dispersion agree on the sign, and span 0.94 eV, or 26% of r²SCAN+rVV10's value. RPBE, without dispersion, has the same sign as r²SCAN+rVV10."}, {"quantity": "energy of the whole removal from the bulk crystal", "definition": "[one Ga atom's share of the bulk crystal] + C₂H₆ → GaF₂(C₂H₅) + HF", "eV": {"r²SCAN+rVV10": 3.52, "HSE06-D3(BJ)": 3.03, "rev-vdW-DF2": 2.71, "RPBE": 1.69, "ωB97M-V": 3.29}, "agreement": "The 4 methods with dispersion agree on the sign, and span 0.81 eV, or 23% of r²SCAN+rVV10's value. RPBE, without dispersion, has the same sign as r²SCAN+rVV10."}, {"quantity": "dimerisation energy of the product", "definition": "2 GaF₂(C₂H₅) → (GaF₂(C₂H₅))₂", "eV": {"r²SCAN+rVV10": -1.93, "HSE06-D3(BJ)": -1.71, "rev-vdW-DF2": -1.57, "RPBE": -1.12, "ωB97M-V": -1.82}, "agreement": "The 4 methods with dispersion agree on the sign, and span 0.36 eV, or 19% of r²SCAN+rVV10's value. RPBE, without dispersion, has the same sign as r²SCAN+rVV10."}, {"quantity": "energy to take up the last ligand from another reagent", "definition": "[the starting surface] + Zn(C₂H₅)₂ → [the surface with 1 C₂H₅ on its Ga atom and 1 F fewer] + ZnF(C₂H₅)", "eV": {"r²SCAN+rVV10": -0.78, "HSE06-D3(BJ)": -0.79, "rev-vdW-DF2": -0.95, "RPBE": -0.83, "ωB97M-V": -0.81}, "agreement": "The 4 methods with dispersion agree on the sign, and span 0.17 eV, or 22% of r²SCAN+rVV10's value. RPBE, without dispersion, has the same sign as r²SCAN+rVV10."}, {"quantity": "energy of the whole removal from this site by that reagent", "definition": "[the starting surface] + Zn(C₂H₅)₂ → [the surface without its Ga atom and 3 F] + GaF₂(C₂H₅) + ZnF(C₂H₅)", "eV": {"r²SCAN+rVV10": 2.27, "HSE06-D3(BJ)": 1.77, "rev-vdW-DF2": 1.38, "RPBE": 0.22, "ωB97M-V": 2.07}, "agreement": "The 4 methods with dispersion agree on the sign, and span 0.89 eV, or 39% of r²SCAN+rVV10's value. RPBE, without dispersion, has the same sign as r²SCAN+rVV10."}], "states": {"about": "All of these are r²SCAN+rVV10's, unless a key names another method. An atom's number is its place in the cell, and a bonded neighbour is any atom within about 1.3 times the sum of the covalent radii. A slab's gap and edges are those of the whole thin slab at its k-points, surface states and underside included, so they aren't the material's own. Where a molecule has no bound empty level, its LUMO is a state of its box. The dipole is the whole cell's, and is positive where its positive end is on top. Numbers differ from state to state. Positions are those of the reacting atom, its ligands and their bonded neighbours, or of the atoms around a vacancy, with the vacuum along +z.", "each": [{"state": "the starting surface", "formula": "Ga₄₉F₁₄₇", "bonded_neighbours_Å": {"Ga193": "F195 1.72, F194 1.91, F196 1.93, F177 1.97, F184 1.98, F172 2.29"}, "bonds_that_tie_it_to_the_surface_Å": {"Ga193": [1.91, 1.93, 1.97, 1.98, 2.29]}, "bader_charges_e": {"Ga193": 2.18}, "gap_eV": {"r²SCAN+rVV10": 4.47, "HSE06-D3(BJ)": 6.02}, "band_edges_from_the_vacuum_eV": {"r²SCAN+rVV10": {"highest_filled": -10.18, "lowest_empty": -5.71}, "HSE06-D3(BJ)": {"highest_filled": -11.37, "lowest_empty": -5.35}}, "dipole_e_Å": 0.08, "positions_Å": "F172 0.56 9.53 14.96; F177 -1.67 8.30 16.71; F184 1.10 10.98 16.79; Ga193 -0.15 9.48 17.13; F194 -1.40 10.79 16.54; F195 -0.20 9.50 18.85; F196 1.08 8.05 16.71"}, {"state": "the surface with 1 C₂H₅ on its Ga atom and 1 F fewer", "formula": "Ga₄₉C₂H₅F₁₄₆", "other_starts_relaxed_by_dft_lie_higher_by_eV": [0.01, 0.27, 0.45], "bonded_neighbours_Å": {"Ga193": "C196 1.94, F194 1.96, F195 2.06, F177 2.06, F184 2.09, F172 2.26"}, "bonds_that_tie_it_to_the_surface_Å": {"Ga193": [1.96, 2.06, 2.06, 2.09, 2.26]}, "ligands'_bonds_to_metal_atoms_Å": ["C₂H₅: C196–Ga193 1.94"], "rise_from_its_starting_place_Å": 0.07, "bader_charges_e": {"Ga193": 1.79, "C196": -0.33, "sum over the ligands": -0.2}, "gap_eV": {"r²SCAN+rVV10": 3.12, "HSE06-D3(BJ)": 4.08}, "band_edges_from_the_vacuum_eV": {"r²SCAN+rVV10": {"highest_filled": -8.1, "lowest_empty": -4.99}, "HSE06-D3(BJ)": {"highest_filled": -8.71, "lowest_empty": -4.63}}, "dipole_e_Å": 0.87, "positions_Å": "F172 0.58 9.53 15.05; F177 -1.70 8.28 16.70; F184 1.13 11.12 16.78; Ga193 -0.10 9.48 17.20; F194 -1.39 10.78 16.53; F195 1.16 7.94 16.68; C196 0.01 9.34 19.13; C197 -0.40 7.96 19.64; H198 -0.62 10.14 19.54; H199 1.05 9.58 19.38; H200 0.21 7.17 19.19; H201 -1.44 7.74 19.41; H202 -0.27 7.91 20.72"}, {"state": "C₂H₆", "formula": "C₂H₆", "bonded_neighbours_Å": {"H1": "C2 1.09"}, "bader_charges_e": {"H1": -0.02, "C2": 0.06}}, {"state": "HF", "formula": "HF", "bonded_neighbours_Å": {"H1": "F2 0.92"}, "bader_charges_e": {"H1": 0.72, "F2": -0.72}}, {"state": "the surface without its Ga atom and 3 F", "formula": "Ga₄₈F₁₄₄", "other_starts_relaxed_by_dft_lie_higher_by_eV": [0.28, 0.46], "bonded_neighbours_Å": {"F172": "Ga44 1.84, Ga48 1.94", "F184": "Ga48 1.74", "F177": "Ga15 1.74", "Ga44": "F173 1.83, F96 1.84, F172 1.84, F171 1.85, F175 1.85", "Ga29": "F78 1.83, F135 1.84, F116 1.84, F77 1.85, F97 1.85"}, "gap_eV": {"r²SCAN+rVV10": 4.49, "HSE06-D3(BJ)": 6.03}, "dipole_e_Å": 0.01, "positions_Å": "Ga29 -2.14 11.32 14.68; Ga44 1.17 7.77 14.68; F172 1.01 9.45 15.44; F177 -2.69 8.33 16.70; F184 1.10 11.87 16.70"}, {"state": "GaF₂(C₂H₅)", "formula": "GaC₂H₅F₂", "bonded_neighbours_Å": {"Ga1": "F3 1.74, F2 1.74, C4 1.93"}, "bader_charges_e": {"Ga1": 1.7, "F2": -0.73, "F3": -0.73, "C4": -0.34}, "homo_lumo_gap_eV": {"r²SCAN+rVV10": 6.44, "HSE06-D3(BJ)": 7.2}, "positions_Å": "Ga1 7.22 7.78 7.85; F2 7.38 8.08 6.14; F3 6.31 6.32 8.11; C4 7.96 8.93 9.21; C5 8.75 10.11 8.64; H6 8.58 8.30 9.85; H7 7.12 9.27 9.83; H8 8.13 10.74 8.01; H9 9.59 9.78 8.04; H10 9.14 10.73 9.45"}, {"state": "GaF₃", "formula": "GaF₃", "bonded_neighbours_Å": {"Ga1": "F4 1.72, F2 1.72, F3 1.72"}, "bader_charges_e": {"Ga1": 2.07, "F4": -0.69}}, {"state": "(GaF₂(C₂H₅))₂", "formula": "Ga₂C₄H₁₀F₄", "other_starts_relaxed_by_dft_lie_higher_by_eV": [0.07], "bonded_neighbours_Å": {"Ga1": "F2 1.74, F3 1.93, F12 1.93, C4 1.93", "Ga11": "F13 1.74, F3 1.93, F12 1.93, C14 1.93"}, "bader_charges_e": {"Ga1": 1.76, "Ga11": 1.76, "F13": -0.74, "C14": -0.34}}, {"state": "Zn(C₂H₅)₂", "formula": "ZnC₄H₁₀", "bonded_neighbours_Å": {"Zn1": "C2 1.93, C9 1.93"}, "bader_charges_e": {"Zn1": 0.78, "C9": -0.31}}, {"state": "ZnF(C₂H₅)", "formula": "ZnC₂H₅F", "bonded_neighbours_Å": {"Zn1": "F2 1.74, C3 1.90"}, "bader_charges_e": {"Zn1": 0.99, "F2": -0.72, "C3": -0.27}}]}, "run_times": ["r²SCAN+rVV10 relaxation in our DFT code, with the learned potential PET-MAD choosing the steps, 11 runs (192 to 202 atoms): 109 to 699 s each on 16 vCPUs (AMD EPYC, Intel Xeon).", "r²SCAN+rVV10 single point in our DFT code, with a search for lower electronic states, 11 runs (192 to 202 atoms): 132 to 470 s each on 16 vCPUs (AMD EPYC, AMD EPYC 9755, Intel Xeon).", "search for low forms with the learned potential PET-MAD and D3(BJ), 6 runs (192 to 202 atoms): 1,779 to 5,739 s each on 16 vCPUs (AMD EPYC, Intel Xeon).", "rev-vdW-DF2 single point in our DFT code, with a search for lower electronic states, 4 runs (192 to 202 atoms): 103 to 332 s each on 16 vCPUs (AMD EPYC, Intel Xeon).", "RPBE single point in our DFT code, with a search for lower electronic states, 4 runs (192 to 202 atoms): 83 to 322 s each on 16 vCPUs (AMD EPYC, Intel Xeon).", "HSE06-D3(BJ) single point in our DFT code, with a search for lower electronic states, 3 runs (192 to 196 atoms): 747 to 936 s each on 16 vCPUs (Intel Xeon).", "a run of our DFT code that needed more memory, 3 runs (192 to 196 atoms): 757 to 2,303 s each on 16 vCPUs (AMD EPYC, Intel Xeon).", "ωB97M-V single point in our DFT code, with a search for lower electronic states, 3 runs (192 to 196 atoms): 1,040 to 5,273 s each on 32 vCPUs (AMD EPYC, Intel Xeon).", "HSE06-D3(BJ) single point in our DFT code, with a search for lower electronic states (202 atoms): 27 s on one H100.", "ωB97M-V single point in our DFT code, with a search for lower electronic states (202 atoms): 88 s on one H100.", "search for a molecule's low forms with the learned potential OrbMol-v2, 7 runs (2 to 19 atoms): 11 to 73 s each on 8 vCPUs (AMD EPYC, Intel Xeon).", "r²SCAN+rVV10 relaxation of a molecule in our DFT code, with the learned potential OrbMol-v2 choosing the steps, 8 runs (2 to 20 atoms): 12 to 40 s each on 16 vCPUs (AMD EPYC).", "r²SCAN+rVV10 single point of a molecule in our DFT code, with a search for lower electronic states, 6 runs (2 to 15 atoms): 29 to 62 s each on 8 vCPUs (AMD EPYC).", "rev-vdW-DF2 single point of a molecule in our DFT code, with a search for lower electronic states, 6 runs (2 to 15 atoms): 18 to 36 s each on 8 vCPUs (AMD EPYC).", "RPBE single point of a molecule in our DFT code, with a search for lower electronic states, 6 runs (2 to 15 atoms): 9 to 18 s each on 8 vCPUs (AMD EPYC).", "HSE06-D3(BJ) single point of a molecule in our DFT code, with a search for lower electronic states, 3 runs (2 to 8 atoms): 19 to 24 s each on 8 vCPUs (AMD EPYC).", "ωB97M-V single point of a molecule in our DFT code, with a search for lower electronic states, 3 runs (2 to 8 atoms): 61 to 66 s each on 8 vCPUs (AMD EPYC).", "HSE06-D3(BJ) single point of a molecule in our DFT code, with a search for lower electronic states, 3 runs (9 to 15 atoms): 10 to 13 s each on one H200.", "ωB97M-V single point of a molecule in our DFT code, with a search for lower electronic states, 3 runs (9 to 15 atoms): 14 to 20 s each on one H200.", "r²SCAN+rVV10 single point of a molecule in our DFT code, with a search for lower electronic states, 2 runs (20 atoms): 52 to 61 s each on 16 vCPUs (AMD EPYC, Intel Xeon).", "rev-vdW-DF2 single point of a molecule in our DFT code, with a search for lower electronic states (20 atoms): 36 s on 16 vCPUs (AMD EPYC).", "RPBE single point of a molecule in our DFT code, with a search for lower electronic states (20 atoms): 30 s on 16 vCPUs (Intel Xeon 6975P-C).", "HSE06-D3(BJ) single point of a molecule in our DFT code, with a search for lower electronic states (20 atoms): 75 s on 16 vCPUs (AMD EPYC).", "ωB97M-V single point of a molecule in our DFT code, with a search for lower electronic states (20 atoms): 216 s on 16 vCPUs (AMD EPYC).", "r²SCAN+rVV10 single point of the bulk crystal in our DFT code, with a search for lower electronic states (8 atoms): 5 s on 16 vCPUs (AMD EPYC).", "rev-vdW-DF2 single point of the bulk crystal in our DFT code, with a search for lower electronic states (8 atoms): 5 s on 16 vCPUs (AMD EPYC).", "RPBE single point of the bulk crystal in our DFT code, with a search for lower electronic states (8 atoms): 4 s on 16 vCPUs (AMD EPYC).", "HSE06-D3(BJ) single point of the bulk crystal in our DFT code, with a search for lower electronic states (8 atoms): 56 s on 16 vCPUs (AMD EPYC).", "ωB97M-V single point of the bulk crystal in our DFT code, with a search for lower electronic states (8 atoms): 18 s on one H200."]}